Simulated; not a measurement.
{"formula": "CsPbBr3", "space_group": "Pnma", "property": "refractive index and optical absorption", "method": {"name": "r²SCAN with spin–orbit coupling, by independent particles, with the shift that would give HSE06's gap without the coupling, and without excitons, local fields or phonons", "program": "dft", "known_error": "In our tests it missed 15 measured gaps of compounds of Tl, Pb or Bi by 0.4 eV on average, mostly too low, and eight refractive indices were 4% too high."}, "notes": ["Each transition is smeared by 0.1 eV, which limits how well an onset is placed.", "If this is a halide perovskite, its gap with the coupling is far too narrow: in our tests by 0.5 eV with germanium, and in static cubic cells by 1.1 to 2.1 with tin and 1.5 with lead.", "The remaining notes are on the crystal's structure and ground state.", "Without spin–orbit coupling, the gap in r²SCAN+rVV10 of a halide of Tl or Pb is typically about 10% too narrow.", "With spin–orbit coupling a gap in r²SCAN+rVV10 is usually too narrow, so it needn't be nearer the real one than the gap without."], "values": {"refractive_index_at_long_wavelengths": 2.03, "electronic_permittivity": 4.13, "refractive_index_at_589_nm": 2.13, "refractive_index_at_589_nm_by_polarisation": {"along a": 2.09, "along b": 2.17, "along c": 2.13}, "birefringence_at_long_wavelengths": 0.063, "birefringence_at_589_nm": 0.078, "abbe_number": 13, "onset_of_direct_absorption_at_1_per_μm_eV": 3.29, "onset_above_band_gap_eV": 0.1, "onset_of_direct_absorption_at_10_per_μm_eV": 3.81, "direct_absorption_at_589_nm_per_μm": 0, "efficiency_of_an_ideal_solar_cell_0.5_μm_thick_by_direct_absorption_percent": 2.2}, "structure": {"cell": {"a": 9.678, "b": 4.562, "c": 16.691}, "sites": [["Cs", "4c", 0.088, 0.25, 0.171], ["Pb", "4c", 0.3379, 0.25, 0.9375], ["Br", "4c", 0.1969, 0.25, 0.7873], ["Br", "4c", 0.3373, 0.25, 0.5011], ["Br", "4c", 0.4684, 0.25, 0.1151]], "relaxed_in": "r²SCAN+rVV10", "starting_structure": "a calculated one from the Materials Project"}, "ground_state": {"method": "r²SCAN+rVV10", "program": "dft", "energy_above_hull_meV_per_atom": 0, "magnetic_order": "none"}, "notes_on_the_results": {"notes": ["Every transition is moved up by 0.45 eV, which without the coupling would make the least direct gap 3.83 eV, as in HSE06. The coupling narrows r²SCAN's least direct gap by 0.54 eV, to 2.84 eV, which the shift makes 3.29 eV. It narrows r²SCAN's band gap by 0.52 eV, and the same change turns the 3.71 eV in HSE06 into 3.19 eV.", "All polarisations reach 1 per μm together, at 3.29 eV.", "Up to 10 eV, the mean ε₂, smoothed, has peaks of 3.9 at 4.2 eV, 4.8 at 5.1 eV and 4.7 at 6.3 eV.", "Sunlight (AM1.5G) offers 1.1 mA/cm² above the band gap of 3.19 eV, of which a film 500 nm thick on a mirror, with no reflection at its front, absorbs 0.8 by direct transitions. With only the radiative loss of a perfect absorber with that gap, a film's efficiency would be 2.2%.", "Without the coupling, by the same functional and shift, absorption would reach 1 per μm at 3.84 eV, which is 0.13 eV above its band gap of 3.71 eV; the spread between polarisations would be 0.32 eV; the index at 589 nm would be 2.07; the Abbe number would be 18.2; a film's efficiency would be 0.2%.", "The remaining notes are on the crystal's structure and ground state.", "Another structure of this formula, a measured one (COD 4510745) in space group Pnma too but with its atoms arranged differently, lies 14 meV per atom above the crystal."]}, "run_times": {"this_property": ["r²SCAN single point (20 atoms, 16 k-points): 17 s on 4 vCPUs (AMD EPYC).", "r²SCAN single point (20 atoms, 60 k-points): 11 s on 16 vCPUs (AMD EPYC).", "r²SCAN single point with band energies, 4 runs (20 atoms, 16 k-points): from 10 s (bands at 16 k-points) to 13 s (bands at 32 k-points) on 16 vCPUs (AMD EPYC), summing to 48 s.", "HSE06 single point with band energies (20 atoms, 8 k-points, bands at 7 k-points): 29 s on 32 vCPUs (AMD EPYC).", "r²SCAN+SOC single point with band energies (20 atoms, 16 k-points, with a search for the band edges over many further k-points): 29 s on 16 vCPUs (AMD EPYC).", "r²SCAN+SOC single point with independent-particle optics (20 atoms, 24 k-points, 648-point k-mesh for the optics, 248 empty bands): 1.7 h on 32 vCPUs (AMD EPYC).", "r²SCAN single point with independent-particle optics (20 atoms, 24 k-points, 648-point k-mesh for the optics, 124 empty bands): 9.5 min on 16 vCPUs (AMD EPYC).", "r²SCAN single point with independent-particle optics (20 atoms, 30 k-points, 124 empty bands): 17 min on 4 vCPUs (AMD EPYC).", "Together these used 58 vCPU-hours."]}}